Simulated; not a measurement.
{"formula": "BiCu(PO4)2", "space_group": "P2_1/m", "property": "effective masses", "method": {"name": "r²SCAN without spin–orbit coupling or phonons, as the bare bands' conductivity masses, averaged over each edge's carriers at 300 K", "program": "The DFT code and BoltzTraP2 26.3.1", "known_error": "Our tests don't cover masses that fail their checks, or that are from a gap under 0.1 eV."}, "notes": ["The remaining notes are on the crystal's structure and ground state.", "r²SCAN binds monovalent Cu in oxides too weakly against divalent Cu and the metal, by about 0.1 eV for each Cu atom in our test against measurement. So it makes Cu₂O unstable against CuO and Cu, though the real one is stable.", "r²SCAN can choose the wrong magnetic order, or give one to a crystal that really has none."], "caution": "Some of these results are doubtful; see the notes after them.", "values": {"electron_mass_mₑ": null, "hole_mass_mₑ": null}, "structure": {"cell": {"a": 4.942, "b": 6.312, "c": 9.991, "beta": 96.9}, "sites": [["Bi", "2e", 0.0947, 0.25, 0.3006], ["Cu", "2e", 0.3467, 0.25, 0.7996], ["P", "2e", 0.5982, 0.25, 0.0962], ["P", "2e", 0.829, 0.25, 0.5947], ["O", "2e", 0.1383, 0.25, 0.6278], ["O", "2e", 0.2967, 0.25, 0.1173], ["O", "2e", 0.6201, 0.25, 0.9463], ["O", "2e", 0.7624, 0.25, 0.4407], ["O", "4f", 0.3063, 0.56, 0.3415], ["O", "4f", 0.2413, 0.5597, 0.8303]], "relaxed_in": "r²SCAN", "starting_structure": "a calculated one from the Materials Project"}, "ground_state": {"method": "r²SCAN", "program": "dft", "energy_above_hull_meV_per_atom": 109, "magnetic_order": "antiferromagnetic"}, "notes_on_the_results": {"notes": ["Carrier masses, by BoltzTraP2 on the DFT code's bands in r²SCAN without spin–orbit coupling, whose gap is 0.08 eV. They are averaged over the carriers in all of a band edge's valleys at 300 K, with one relaxation time, and over magnetic domains. The figures in these notes are only a guide, and aren't given as values.", "Electrons: 0.35 mₑ along b, 6.03 at 20° from [10−1] and 9.65 at 18° from [101], with a harmonic mean of 0.97. Their density-of-states mass, with all bands and valleys, is 3.57 mₑ. At the edge's own wavevector, the next band of its spin lies 0.26 eV higher. Among the states within 0.1 eV of the edge, that vertical distance falls to about 0.09 eV.", "Holes: 0.85 mₑ along b, 5.28 along [10−1] and 8.95 at 25° from the normal to the bc plane, with a harmonic mean of 2.04. Their density-of-states mass, with all bands and valleys, is 6.09 mₑ. At the edge's own wavevector, the next band of its spin lies 0.20 eV lower. Among the states within 0.1 eV of the edge, that vertical distance falls to zero.", "The magnetic cell is twice as large as the crystal's primitive cell. That folds the bands, so the next band can be the same one, brought from another wavevector.", "With a gap under 0.1 eV the masses are unsure, since a slight error in the levels could close it, or change a light mass greatly.", "A check of the slopes at some points suggests that the interpolation makes the electrons about 10% too heavy.", "A check of the slopes at some points suggests that the interpolation makes the holes about 8% too heavy.", "The remaining notes are on the crystal's structure and ground state.", "In its magnetic order, a distortion strains the crystal by up to 0.2% and shifts atoms by up to 0.05 Å, which is averaged out in the structure that is given.", "The ground state's band edges weren't searched for again with spin–orbit coupling, so its gap with that may be too wide.", "Without a U, the gap in r²SCAN of a compound with moments on an open d shell can be several times too narrow."]}, "run_times": {"this_property": ["r²SCAN single point with band energies, 10 runs (48 atoms, 144 k-points, spin-polarised): from 74 s (bands at 2 k-points) to 6.5 min (bands at 160 k-points) on 16 vCPUs, summing to 34 min.", "BoltzTraP2, band interpolation and Boltzmann transport (48 atoms, 16 bands, 618 irreducible k-points): 49 s on 4 vCPUs (AMD EPYC).", "Together these used 9.2 vCPU-hours."]}}